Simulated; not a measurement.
{"formula": "BaW3O9", "space_group": "Pmma", "property": "electric field gradients and quadrupole couplings", "method": {"name": "r²SCAN+U (U = 3 eV on W)", "program": "dft", "known_error": "In our tests on 74 crystals, none a known magnet or with a U, 83 quadrupole couplings lay typically 10% from the measured ones, but small ones can be far off, and in four salts with nearly degenerate d orbitals Fe's Mössbauer splittings were mostly 1.6 to 3 times too large."}, "notes": ["The gradients are for atoms at rest. Vzz is the tensor's principal value of largest size. A coupling is the size of eQVzz/h, for the isotope's tabulated quadrupole moment Q (Stone, IAEA, INDC(NDS)-0833, 2021). A site's number counts its element's sites in the structure's order.", "Spin–orbit coupling is left out, which can move the gradients at and beside W. In our tests it moved some heavy elements' by next to nothing, and Bi's in Bi₂Se₃ by over half.", "We haven't compared a gradient at W1 and W2 with measurement, so the known error doesn't cover it.", "The gradients are those of the magnetic state, whose order, uneven filling of the orbitals or slight distortion can give a site a gradient or an asymmetry that the structure's symmetry forbids. Where it makes a site's atoms differ, the largest is given. An NQR line leaves out the hyperfine field of that order, which would split it.", "The remaining notes are on the crystal's structure and ground state.", "The magnetic orders were compared without spin–orbit coupling, which is strong on W, and can change which is lowest.", "r²SCAN+U can choose the wrong magnetic order, or give one to a crystal that really has none.", "A U can give moments to a compound with one d electron that really has none, as it does the metal SrVO₃, and VO₂, whose ions really pair."], "caution": "Some of these results are doubtful; see the notes after them.", "values": {"sites": {"Ba": {"Vzz_1e21_V_per_m2": 12.9, "asymmetry": 0.01, "isotope": "137Ba", "quadrupole_coupling_size_MHz": 73.6, "highest_NQR_line_MHz": 36.8}, "W1": {"Vzz_1e21_V_per_m2": -11.0, "asymmetry": 0.53}, "W2": {"Vzz_1e21_V_per_m2": 9.36, "asymmetry": 0.97}, "O1": {"Vzz_1e21_V_per_m2": -1.79, "asymmetry": 0.84, "Vzz_axis": "along b", "isotope": "17O", "quadrupole_coupling_size_MHz": 1.11, "highest_NQR_line_MHz": 0.301}, "O2": {"Vzz_1e21_V_per_m2": 4.19, "asymmetry": 0.48, "Vzz_axis": "along a (towards a neighbouring W)", "isotope": "17O", "quadrupole_coupling_size_MHz": 2.59, "highest_NQR_line_MHz": 0.747}, "O3": {"Vzz_1e21_V_per_m2": 3.37, "asymmetry": 0.33, "Vzz_axis": "along a (towards a neighbouring W)", "isotope": "17O", "quadrupole_coupling_size_MHz": 2.09, "highest_NQR_line_MHz": 0.613}, "O4": {"Vzz_1e21_V_per_m2": 2.26, "asymmetry": 0.9, "Vzz_axis": "at 38° to its shortest bond (to W)", "isotope": "17O", "quadrupole_coupling_size_MHz": 1.4, "highest_NQR_line_MHz": 0.375}, "O5": {"Vzz_1e21_V_per_m2": 3.6, "asymmetry": 0.29, "Vzz_axis": "towards a neighbouring W", "isotope": "17O", "quadrupole_coupling_size_MHz": 2.23, "highest_NQR_line_MHz": 0.657}}}, "structure": {"cell": {"a": 7.684, "b": 5.797, "c": 8.218}, "sites": [["Ba", "2e", 0.25, 0, 0.3853], ["W", "2a", 0, 0, 0], ["W", "4j", 0.0038, 0.5, 0.6946], ["O", "2e", 0.25, 0, 0.0041], ["O", "2f", 0.25, 0.5, 0.3159], ["O", "2f", 0.25, 0.5, 0.6899], ["O", "4h", 0, 0.2875, 0.5], ["O", "8l", 0.0032, 0.2473, 0.1697]], "relaxed_in": "r²SCAN+U (U = 3 eV on W)", "starting_structure": "a calculated one from the Alexandria database"}, "ground_state": {"method": "r²SCAN+U", "program": "dft", "energy_above_hull_meV_per_atom": 7, "magnetic_order": "antiferromagnetic"}, "notes_on_the_results": {"notes": ["At O1, a coarser mesh of k-points changes the gradient by 6%.", "By Löwdin's projections, O2's p orbital along the axis of Vzz holds 1.59 electrons, and the two across it 1.68 each on average; O3's p orbital along the axis of Vzz holds 1.58 electrons, and the two across it 1.66 each on average; O5's p orbital along the axis of Vzz holds 1.57 electrons, and the two across it 1.67 each on average. These counts move charge from anions to cations, so they compare only between sites with like neighbours, and to about 0.03 electron. In our tests an imbalance of under 0.2 electron followed the gradient poorly.", "At Ba, W1 and W2, a coarser mesh of k-points may change the gradient by up to a quarter, or by 0.04 × 10²¹ V/m² where it is small.", "Where the asymmetry is near 1, Vzz's sign and axis say little.", "The remaining notes are on the crystal's structure and ground state.", "The crystal's relaxation began in space group P2/m with 26 atoms in the primitive cell, and ended within 0.03 Å of the higher symmetry of space group Pmma.", "The electrons with a U may settle in several states, and this is the lowest that a search found in this cell.", "The crystal comes out as a metal with its U, which suits insulators: a U favours moments, and an order of charges or orbitals that would open a gap can be missed."]}, "run_times": {"this_property": ["r²SCAN+U single point with electric field gradients (52 atoms, 150 k-points, spin-polarised): 7.3 min on 16 vCPUs (Intel Xeon).", "r²SCAN+U single point with electric field gradients (52 atoms, 72 k-points, spin-polarised): 8.4 min on 32 vCPUs (Intel Xeon).", "r²SCAN+U single point with electric field gradients, with its SCF unconverged, 2 runs (52 atoms, 72 k-points, spin-polarised): 12 to 33 min each on 16 vCPUs (Intel Xeon).", "r²SCAN+U single point (52 atoms, 126 k-points, spin-polarised): 11 min on 16 vCPUs (Intel Xeon).", "Together these used 21 vCPU-hours."]}}